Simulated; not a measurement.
{"formula": "CoSiF6·6H2O", "space_group": "P-1", "property": "relaxed structure and formation energy", "method": {"name": "r²SCAN+U+rVV10 (U = 2.3 eV on Co)", "program": "dft", "known_error": "On molecular and organic crystals with hydrogen in our tests, none with a Hubbard U, it put 14 formation energies 0.1 eV per atom below their measured enthalpies, and made volumes 5% too small, on average. Its competing phases and elements may have used any of our builds. Put on one zero, their energies agreed within 0.13 meV per atom in nine of ten, but about one magnetic run in fifty ended in another state."}, "notes": ["A learned potential took the relaxation's first steps, and DFT finished it. No distortion of lower symmetry was looked for, except any that an order of spins or orbitals brings, so the crystal may be unstable against one.", "The hull is built from a list of measured and predicted phases of these elements, in the same method. Most of those were relaxed by a learned potential and then loosely by DFT, which in a few left the potential's cell as it was.", "The energies of the metals with a U, and of O₂, F₂ and Cl₂, each have a shift that is fitted to measured formation enthalpies.", "In our tests on fluorides of Cr and Co, the method favoured the metal's higher valence by about 0.2 eV per metal atom, which bears on the energy above the hull.", "The formation energy leaves out zero-point energy, which matters with so much hydrogen.", "A label such as H1 counts that element's sites, in the structure's order.", "In our tests on oxides, the gap in r²SCAN with a U missed measured ones by 0.5 eV on average, and was about as often too wide as too narrow.", "r²SCAN+U+rVV10 can choose the wrong magnetic order, or give one to a crystal that really has none.", "With a U, an order of the d orbitals can distort a crystal far more than it really does."], "caution": "Some of these results are doubtful; see the notes after them.", "structure": {"cell": {"a": 6.084, "b": 6.104, "c": 6.195, "alpha": 96.16, "beta": 96.8, "gamma": 95.95}, "sites": [["Co", "1a", 0, 0, 0], ["H", "2i", 0.0637, 0.42, 0.1862], ["H", "2i", 0.1702, 0.6834, 0.7629], ["H", "2i", 0.1899, 0.0645, 0.4162], ["H", "2i", 0.2263, 0.8237, 0.3183], ["H", "2i", 0.3157, 0.2312, 0.8227], ["H", "2i", 0.4193, 0.202, 0.0626], ["Si", "1h", 0.5, 0.5, 0.5], ["O", "2i", 0.0653, 0.687, 0.8695], ["O", "2i", 0.1259, 0.9373, 0.3117], ["O", "2i", 0.3115, 0.1362, 0.9387], ["F", "2i", 0.2772, 0.342, 0.5654], ["F", "2i", 0.3406, 0.5677, 0.279], ["F", "2i", 0.4317, 0.7225, 0.6548]], "relaxed_in": "r²SCAN+U+rVV10 (U = 2.3 eV on Co)", "before_relaxation": {"source": "a calculated one from the Materials Project", "space_group": "R-3", "cell": {"a": 9.55, "c": 9.751}, "sites": [["Co", "3a", 0, 0, 0], ["H", "18f", 0.0182, 0.181, 0.779], ["H", "18f", 0.0379, 0.5734, 0.7774], ["Si", "3b", 0, 0, 0.5], ["O", "18f", 0.0055, 0.8225, 0.1227], ["F", "18f", 0.0684, 0.1688, 0.602]]}}, "values": {"formation_energy_eV_per_atom": -1.716, "energy_above_hull_meV_per_atom": 0, "band_gap_eV": 4.0, "gap_is_direct": false, "least_direct_gap_eV": 4.02, "density_g_per_cm3": 2.28, "volume_Å3_per_atom": 8.68, "magnetic_order": "ferromagnetic", "kind_of_order_is_decided_in_this_method": false, "net_moment_μB_per_formula_unit": 3.0, "dimensions_of_bonding": 0, "is_polar": false, "nearest_neighbours_Å": {"H–O": 0.97, "Si–F": 1.69, "Co–O": 2.08}, "neighbours": {"Co": "6 O (4 at 2.08 and 2 at 2.09 Å) [CoO₆ octahedron]", "H1, H2, H3, H4, H5 and H6": "1 O at 0.97 Å, facing 1 F at 1.78 to 1.86 Å (O–H···F 159 to 167°)", "Si": "6 F (2 at 1.69 and 4 at 1.70 Å) [SiF₆ octahedron]", "O1, O2 and O3": "2 H at 0.97 Å (108 to 109° apart) and 1 Co at 2.08 to 2.09 Å", "F1, F2 and F3": "1 Si at 1.69 to 1.70 Å"}, "lowest_mixture_of_other_formulas": [{"formula": "(H3O)2SiF6·4H2O", "space_group": "P2_1/c", "share_of_atoms": 0.692, "formation_energy_eV_per_atom": -1.656, "structure_is_from": "the Materials Project"}, {"formula": "CoF2·4H2O", "space_group": "Pca2_1", "share_of_atoms": 0.192, "formation_energy_eV_per_atom": -1.352, "structure_is_by_analogy": true}, {"formula": "CoF2", "space_group": "P4_2/mnm", "share_of_atoms": 0.077, "formation_energy_eV_per_atom": -2.341, "structure_is_from": "the Materials Project"}, {"formula": "SiO2", "space_group": "P3_221", "share_of_atoms": 0.038, "formation_energy_eV_per_atom": -3.09, "structure_is_from": "the Materials Project"}], "energy_above_that_mixture_meV_per_atom": -10}, "measured": ["Measured on CoSiF6(H2O)6 (phase not stated): density 2.113 g/cm³ (292 K).", "Measured on CoSiH12O6F6 (R-3): volume 9.44 Å³/atom (diffraction)."], "notes_on_the_results": {"notes": ["The lowest orders that were compared lie within 1 meV per magnetic atom of each other, so in this method the crystal would order only below about 10 K, if at all, unless other pairs of spins couple more strongly.", "The crystal's relaxation moved far from the starting structure.", "The crystal's relaxation began in space group R-3 with 26 atoms in the primitive cell, and didn't keep that symmetry.", "The strongest bonds, judged by their lengths, form separate CoO₆H₁₂ and SiF₆ groups, and the shortest contact between those is H–F at 1.78 Å. Between atoms other than H it is O–F at 2.72 Å.", "The formation energy is relative to Co's fitted energy, H₂ molecules, diamond Si, O₂'s fitted energy and F₂'s fitted energy.", "No other structure of this formula was found to lie lower.", "The magnetic order is undecided, since the lowest states are too close to rank with confidence.", "Occupations of the d shells' natural orbitals, out of 1 for each spin, with U = 2.3 eV on Co: Co, majority 1.00 × 5 and minority 1.00 × 2, 0.10 × 2, 0.02.", "The electrons with a U may settle in several states, and this is the lowest that a search found in this cell. The orbitals with a U have less symmetry than the starting structure, and the atoms were free to follow.", "The band gap is indirect, from the zone-boundary point k = (0.5, 0.5, −0.5) to the zone-boundary point k = (0.5, −0.5, 0). Both edges of the gap belong to the minority spin. The least direct gap within one spin lies at the zone-boundary point k = (0.5, 0.5, −0.5). Here k is in the reciprocal axes of the conventional cell."]}, "run_times": {"relaxation_and_ground_state": ["The learned potential PET-OMat, first guess at the structure, which DFT may not use (26 atoms): 14 s on 4 vCPUs (AMD EPYC).", "r²SCAN+U+rVV10 single point (26 atoms, 54 k-points, spin-polarised): 17 s on 16 vCPUs (AMD EPYC).", "r²SCAN+U+rVV10 search for the lowest filling of the orbitals (26 atoms, 3×3×3 k-mesh, spin-polarised, light settings): 3.7 min on 4 vCPUs (AMD EPYC).", "r²SCAN+U+rVV10 search for the lowest filling of the orbitals, 2 runs (26 atoms, 18 k-points, spin-polarised, light settings): 21 s to 3.0 min each on 16 vCPUs (AMD EPYC).", "r²SCAN+U+rVV10 single point, 22 runs: from 6 s (26 atoms, 48 k-points, spin-polarised, light settings) to 18 s (52 atoms, 24 k-points, spin-polarised, light settings) on 16 vCPUs (AMD EPYC), summing to 4.3 min.", "r²SCAN+U+rVV10 relaxation, 6 runs (spin-polarised): from 15 s (26 atoms, 48 k-points, 2 steps) to 57 s (52 atoms, 96 k-points, 2 steps) on 16 vCPUs (AMD EPYC), summing to 3.1 min.", "r²SCAN+U+rVV10 single point with band energies, 2 runs (26 atoms, 192 k-points, spin-polarised): 31 s (bands at 37 k-points) and 42 s (bands at 174 k-points) on 16 vCPUs (AMD EPYC).", "Together these used 3.5 vCPU-hours."]}}